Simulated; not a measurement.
{"formula": "CrMnNi2", "space_group": "I4/mmm", "property": "magnetic moments under pressure", "method": {"name": "r²SCAN, from cells of slightly less and more volume with the shape and atoms relaxed, at 0 K", "program": "dft", "known_error": "In our tests of r²SCAN on three strongly magnetic metals, the net moment's fall with pressure was within 12% of the measured one in two of them, but three times too small in YFe₂, and in 29 crystals whose d ln m/d ln V was 1 or more, another meta-GGA found no magnetic order in half, and typically differed by a factor of two in the rest."}, "notes": ["r²SCAN can give V, Cr or Mn moments that are too large, or that the real metal lacks, and may then make it far too soft. In one test, on ten metals in which a third or more of the atoms were of those elements and had at least 1 μB, three bulk moduli were 24 to 43% below the measured ones, and the rest within 18%.", "The remaining notes are on the crystal's structure and ground state.", "r²SCAN puts the magnetic metals Cr, Fe and Co too low in energy beside many of their compounds, so one that has been made can seem unstable, most of all where that element is among its competing phases.", "r²SCAN can give a metal moments that are too large, or that the real one lacks, and can choose the wrong order."], "values": {"log_moment_slope_with_log_volume": 0.94, "hydrostatic_bulk_modulus_GPa": 157}, "structure": {"cell": {"a": 3.609, "c": 7.201}, "sites": [["Cr", "2a", 0, 0, 0], ["Mn", "2b", 0, 0, 0.5], ["Ni", "4d", 0, 0.5, 0.25]], "relaxed_in": "r²SCAN", "starting_structure": "a calculated one from the Alexandria database"}, "ground_state": {"method": "r²SCAN", "program": "dft", "energy_above_hull_meV_per_atom": 20, "magnetic_order": "antiferromagnetic"}, "notes_on_the_results": {"notes": ["With 2% less and more volume (steps of 0.02 in ln V), and the shape and atoms relaxed, in the same magnetic order, the pressure changes by +3.29 and −2.98 GPa, which is a bulk modulus of 157 GPa. Each 1% of volume changes a by 0.39% and c by 0.21%.", "The integral of the spin density's size, which is 1.78 μB per atom, changes by −1.92% when squeezed and by +1.86% when stretched, so d ln m/d ln V is 0.94."]}, "run_times": {"this_property": ["r²SCAN relaxation in a fixed cell, 5 runs (8 atoms, 968 k-points, spin-polarised, 1 step): 7 to 24 s each on 16 vCPUs, summing to 71 s."]}}